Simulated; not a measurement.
{"formula": "YCu2InO4", "space_group": "P-3m1", "property": "Seebeck coefficient against doping and temperature", "of": {"carriers": "electrons"}, "method": {"name": "Boltzmann equation at a constant relaxation time, on HSE06's bands with spin–orbit coupling, as our own script fitted them to its levels and r²SCAN's", "program": "The DFT code and BoltzTraP2 26.3.1", "known_error": "In our tests on 16 doped crystals with gaps under 1 eV in r²SCAN, it missed 66 measured coefficients by 20 μV/K in the median, and nine in ten by under 70. Our checks add no k-points between the lines that a note describes, so a value can occasionally be off by several times what they show, above all where many bands cross near an edge, as in a supercell."}, "notes": ["Each mass is that of one parabolic band with as many electrons and the same conductivity or Seebeck coefficient.", "The values without an axis are for grains of all orientations side by side.", "While one sign of carrier conducts, the coefficient depends on how the relaxation time changes with energy, and not on its length. The second set of values has scattering in proportion to the density of states, which in doped crystals missed measurements by more, nearly always falling short, and sometimes had the wrong sign.", "The highest power factor is sought among the dopings of 10¹⁷ to 10²¹ per cm³ that give the coefficient the carriers' own sign, and leave the Fermi level within 0.5 eV of the gap.", "Doping only moves the Fermi level in the static crystal's bands, which is crude at 10²¹ per cm³. Phonon drag and polarons are left out, and whether the crystal can be so doped or so heated isn't calculated.", "The remaining notes are on the crystal's structure and ground state.", "r²SCAN binds monovalent Cu in oxides too weakly against divalent Cu and the metal, by about 0.1 eV for each Cu atom in our test against measurement. So it makes Cu₂O unstable against CuO and Cu, though the real one is stable.", "r²SCAN puts Cu's and Ag's filled d levels too high, so such a compound's gap is typically 0.8 to 1.5 eV too narrow, and can close."], "caution": "Some of these results are doubtful; see the notes after them.", "values": {"net_doping_per_cm3": [1e+18, 1e+19, 1e+20, 1e+21], "seebeck_coefficient_microvolt_per_K": {"300 K": [-428, -237, -84, null], "600 K": [-518, -322, -139, null], "900 K": [-564, -366, -175, null]}, "seebeck_coefficient_with_scattering_by_density_of_states_microvolt_per_K": {"300 K": [-372, -184, -65, null], "600 K": [-474, -280, -118, null], "900 K": [-532, -335, -156, null]}, "seebeck_coefficient_by_axis_microvolt_per_K": {"a": {"300 K": [-432, -241, -88, null], "600 K": [-523, -327, -142, null], "900 K": [-568, -370, -178, null]}, "c": {"300 K": [-396, -201, -32, null], "600 K": [-460, -263, -74, null], "900 K": [-497, -299, -105, null]}}, "conductivity_over_relaxation_time_1e18_per_ohm_m_s": {"300 K": [0.054, 0.53, 4.9, null], "600 K": [0.05, 0.5, 4.8, null], "900 K": [0.048, 0.48, 4.6, null]}, "conductivity_over_relaxation_time_by_axis_1e18_per_ohm_m_s": {"a": {"300 K": [0.071, 0.71, 6.9, null], "600 K": [0.07, 0.69, 6.8, null], "900 K": [0.068, 0.68, 6.7, null]}, "c": {"300 K": [0.018, 0.17, 0.91, null], "600 K": [0.012, 0.11, 0.73, null], "900 K": [0.0084, 0.081, 0.59, null]}}, "fermi_level_above_the_conduction_band_bottom_eV": {"300 K": [-0.06, 0.0, 0.12, null], "600 K": [-0.18, -0.06, 0.1, null], "900 K": [-0.32, -0.14, 0.07, null]}, "conductivity_mass_in_electron_masses": {"300 K": [0.53, 0.53, 0.57, null], "600 K": [0.56, 0.56, 0.59, null], "900 K": [0.59, 0.59, 0.61, null]}, "seebeck_mass_in_electron_masses": {"300 K": [0.6, 0.61, 0.64, null], "600 K": [0.61, 0.61, 0.59, null], "900 K": [0.58, 0.57, 0.55, null]}, "highest_power_factor_over_relaxation_time_1e10_W_per_m_K2_s": {"300 K": 3.9, "600 K": 9.3, "900 K": 14}, "doping_at_that_power_factor_per_cm3": {"300 K": 5e+19, "600 K": 8e+19, "900 K": 1e+20}, "seebeck_coefficient_at_that_power_factor_microvolt_per_K": {"300 K": -126, "600 K": -156, "900 K": -163}, "gap_of_these_bands_eV": 1.89}, "structure": {"cell": {"a": 3.428, "c": 11.42}, "sites": [["Y", "1a", 0, 0, 0], ["Cu", "2d", "1/3", "2/3", 0.2528], ["In", "1b", 0, 0, 0.5], ["O", "2d", "1/3", "2/3", 0.0942], ["O", "2d", "1/3", "2/3", 0.4124]], "relaxed_in": "r²SCAN", "starting_structure": "a calculated one from the Open Quantum Materials Database"}, "ground_state": {"method": "r²SCAN", "program": "dft", "energy_above_hull_meV_per_atom": 40, "magnetic_order": "none"}, "notes_on_the_results": {"notes": ["The bands are r²SCAN's, corrected by a fit to HSE06's own levels at 50 k-points. Near the edges the fit misses a point that is left out of it by about 6 meV, on average.", "The bands have a gap of 1.89 eV, against a gap of 0.89 eV in r²SCAN with spin–orbit coupling.", "Within 0.3 eV of their bottom, the conduction bands have minima at Γ (one valley).", "The sums count the calculated bands' states within 1.2 eV of the band edges, with BoltzTraP2's limit on the Fermi function's argument (fd._FD_XMAX) set to 60. For the second set, our script finds the mean squared velocity at each energy in bins of 0.005 meV, on up to eight randomly shifted k-meshes.", "BoltzTraP2 interpolated the bands from 737 k-points that symmetry leaves distinct, and misses further points near the edges by about 1 meV. The crystal's lattice planes lie up to 11.4 Å apart, so each k-point near a band edge was put on a line of 16 across the zone, at right angles to those planes. As a check, the sums were repeated with lines of half as many, and with a Fourier series that is smoother from one line to the next, each time with other random shifts. That changes the given tables of Seebeck coefficients and conductivities by 1% or less, with a coefficient's size taken as at least 86 μV/K and at most 500.", "A null Seebeck coefficient at one doping is where the Fermi level would lie over 0.5 eV beyond the gap, which wasn't calculated."]}, "run_times": {"this_property": ["r²SCAN+SOC single point with band energies, 5 runs (8 atoms, 225 k-points): from 7 s (bands at 3 k-points) to 20 s (bands at 148 k-points) on 16 vCPUs (AMD EPYC), summing to 57 s.", "Gaussian-process model of a hybrid's correction to the bands, 3 runs: 1 to 2 s each on 4 vCPUs (AMD EPYC), summing to 5 s.", "HSE06+SOC single point with band energies, 2 runs (8 atoms, 36 k-points, light settings): 48 s (bands at 19 k-points) and 77 s (bands at 24 k-points) on 16 vCPUs (AMD EPYC).", "r²SCAN+SOC single point with band energies, 4 runs (8 atoms, 225 k-points): from 47 s (bands at 139 k-points) to 65 s (bands at 140 k-points) on 16 vCPUs (Intel Xeon), summing to 3.6 min.", "BoltzTraP2, band interpolation and Boltzmann transport, 3 runs (8 atoms, 6 bands): from 17 s to 25 s (both of those: 737 irreducible k-points) on 4 vCPUs (AMD EPYC), summing to 66 s.", "BoltzTraP2, band interpolation and search for valleys (8 atoms, 6 bands, 185 irreducible k-points): 5 s on 4 vCPUs (AMD EPYC).", "Together these used 1.8 vCPU-hours."]}}